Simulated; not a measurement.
{"formula": "CuBeP", "space_group": "P4/nmm", "property": "relaxed structure and formation energy", "method": {"name": "r²SCAN", "program": "dft", "known_error": "On compounds other than oxides and halides in our tests, it missed measured formation enthalpies by 0.06 eV per atom and volumes by 1.6% on average. Its competing phases and elements may have used any of our builds. Put on one zero, their energies agreed within 0.13 meV per atom in nine of ten, but about one magnetic run in fifty ended in another state."}, "notes": ["A learned potential took the relaxation's first steps, and DFT finished it. No distortion of lower symmetry was looked for, except any that an order of spins or orbitals brings, so the crystal may be unstable against one.", "The hull is built from a list of measured and predicted phases of these elements, in the same method. Most of those were relaxed by a learned potential and then loosely by DFT, which in a few left the potential's cell as it was.", "In our tests the cohesive energies of 22 transition metals missed by 0.4 eV per atom on average, and a compound carries its elements' errors in proportion.", "The formation energy is relative to fcc Cu, hcp Be and black P (measured enthalpies usually start from red P or else from white P, which lies higher)."], "structure": {"origin_choice": 2, "cell": {"a": 3.728, "c": 5.385}, "sites": [["Cu", "2a", 0.75, 0.25, 0], ["Be", "2b", 0.75, 0.25, 0.5], ["P", "2c", 0.25, 0.25, 0.2777]], "relaxed_in": "r²SCAN", "before_relaxation": {"source": "a calculated one from the Alexandria database", "space_group": "P4/nmm", "origin_choice": 2, "cell": {"a": 3.755, "c": 5.376}, "sites": [["Cu", "2a", 0.75, 0.25, 0], ["Be", "2b", 0.75, 0.25, 0.5], ["P", "2c", 0.25, 0.25, 0.2799]]}}, "values": {"formation_energy_eV_per_atom": -0.223, "energy_above_hull_meV_per_atom": 15, "cohesive_energy_eV_per_atom": 3.92, "band_gap_eV": 0.77, "gap_is_direct": false, "least_direct_gap_eV": 1.1, "density_g_per_cm3": 4.6, "volume_Å3_per_atom": 12.47, "magnetic_order": "none", "dimensions_of_bonding": 3, "is_polar": false, "nearest_neighbours_Å": {"Be–P": 2.22, "Cu–P": 2.39}, "neighbours": {"Cu": "4 P at 2.39 Å, 4 Cu at 2.64 Å and 2 Be at 2.69 Å [CuP₄ tetrahedron, angles 103 to 113°]", "Be": "4 P at 2.22 Å, 4 Be at 2.64 Å and 2 Cu at 2.69 Å [BeP₄ tetrahedron, angles 107 to 115°]", "P": "4 Be at 2.22 Å and 4 Cu at 2.39 Å [PBe₄Cu₄ cube]"}, "lowest_mixture_of_other_formulas": [{"formula": "BeP2", "space_group": "C2/c", "share_of_atoms": 0.5, "formation_energy_eV_per_atom": -0.401, "structure_is_from": "the Materials Project"}, {"formula": "CuBe", "space_group": "Pm-3m", "share_of_atoms": 0.333, "formation_energy_eV_per_atom": -0.114, "structure_is_from": "the Materials Project"}, {"formula": "Cu", "share_of_atoms": 0.167}], "energy_above_that_mixture_meV_per_atom": 15}, "notes_on_the_results": {"notes": ["Through its 4 P, Cu shares edges with 4 Cu and 2 Be, and corners with 4 Cu (Cu–P–Cu 103°) and 12 Be. Through its 4 P, Be shares edges with 2 Cu and 4 Be, and corners with 12 Cu and 4 Be (Be–P–Be 115°).", "Another structure of this formula, one built by analogy with a form of MgCuP, in space group Pnma, lies 81 meV per atom above the crystal.", "The relaxed crystal is itself among the listed phases, one from Alexandria.", "No moments survive from a start with parallel spins.", "The band gap is indirect, from Γ to Z. The least direct gap lies at Γ.", "At its size, the gap in r²SCAN is typically 20 to 40% too narrow, by our tests, and can be under half the real one."]}, "run_times": {"relaxation_and_ground_state": ["The learned potential PET-MAD, first guess at the structure, which DFT may not use (6 atoms): 11 s on 4 vCPUs (AMD EPYC).", "r²SCAN single point, 3 runs (6 atoms): from 6 s (108 k-points, spin-polarised) to 7 s (490 k-points) on 4 vCPUs (Intel Xeon), summing to 19 s.", "r²SCAN relaxation (6 atoms, 256 k-points, 6 steps): 10 s on 4 vCPUs (Intel Xeon).", "r²SCAN single point with band energies, 3 runs (6 atoms, 294 k-points): from 5 s (bands at 12 k-points) to 9 s (bands at 158 k-points) on 4 vCPUs (Intel Xeon), summing to 20 s.", "Together these used 4.0 vCPU-minutes."]}}